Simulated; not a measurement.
{"formula": "SnGeS3", "space_group": "P2_1/c", "property": "doping limits", "method": {"name": "r²SCAN+rVV10 supercells of the charged native defects, at one k-point, corrected for their size, and set against HSE06's band edges", "program": "VASP 6.6.1, with our DFT code for the band edges and the permittivity, and pydefect 0.10.1 for the correction", "known_error": "Where two crystals' limits differed by 0.75 eV or more, the one with the lower value had reached the higher measured carrier density in 26 of 26 p-type pairs, mostly against three oxides, and 36 of 47 n-type ones, and in wide gaps the limits can be too hopeful by 0.7 eV or more."}, "notes": ["A limit is the Fermi level at which the first of these native defects costs nothing, and says nothing of whether a dopant dissolves or is shallow.", "The remaining notes are on the crystal's structure and ground state.", "The gap in r²SCAN+rVV10 is typically 20 to 30% too narrow, by our tests."], "caution": "The crystal's structure or ground state is in some doubt; see the notes after the results.", "values": {"host_band_gap_eV": 2.17, "p_type_limit_above_valence_band_eV": 0.25, "n_type_limit_below_conduction_band_eV": 0.92, "growth_for_these_limits": "the best for each doping"}, "structure": {"cell": {"a": 7.312, "b": 10.14, "c": 6.849, "beta": 105.2}, "sites": [["Sn", "4e", 0.1234, 0.0802, 0.2743], ["Ge", "4e", 0.3177, 0.7093, 0.4966], ["S", "4e", 0.0529, 0.6769, 0.9196], ["S", "4e", 0.2225, 0.5054, 0.415], ["S", "4e", 0.4907, 0.2159, 0.6873]], "relaxed_in": "r²SCAN+rVV10", "starting_structure": "a measured one from the Crystallography Open Database"}, "ground_state": {"method": "r²SCAN+rVV10", "program": "our DFT code", "energy_above_hull_meV_per_atom": 0, "magnetic_order": "none"}, "notes_on_the_results": {"notes": ["The limits are from vacancies of Sn, Ge and S; interstitial Sn, Ge and S; the antisites S on Ge, S on Sn, Ge on Sn, Ge on S, Sn on S and Sn on Ge. Net charges are in brackets, with any spin. With its electrons paired, each is taken at its usual charges. Unpaired electrons are tried where one of those states has a level for them. A listed state needn't be the defect's stable one anywhere in the gap, and at a high charge may include carriers that the host traps beside it. The supercell has 60 atoms, and its images lie 10.1 Å apart. There, at one mean-value k-point, away from Γ, VASP relaxed 44 defect structures with PBEsol, and then, with r²SCAN+rVV10, each defect's best at each charge that it held. A relaxation stops, often at its first step in the second functional, once it is predicted to gain under 4 meV more in the first or 8 meV in the second, and that gain is counted. One that runs out of steps may have up to 50 meV left. The size correction (after Kumagai and Oba) uses a static permittivity of 9 to 57 by axis.", "Aligned by the mean electrostatic potential, HSE06's valence-band top lies 0.22 eV below r²SCAN+rVV10's, and its conduction-band bottom 0.28 eV above r²SCAN+rVV10's, whose gap is 1.67 eV with the supercell's settings. These values leave out spin–orbit coupling, which hardly changes the ground state's gap. The chemical potentials are bounded by the crystal's competing phases, calculated in our DFT code with r²SCAN+rVV10 at 0 K. Any lower form of its own formula is ignored.", "p-type limit: 0.25 eV, counted from the valence-band top into the gap. With the Fermi level there, interstitial Sn (2+) costs nothing. By HSE06's edges that is too near the edge to tell whether p-type doping is hindered. This is in the growth that favours p-type doping most, with chemical potentials, counted from the elements at 0 K, of −0.58 eV for Sn, −0.21 eV for Ge and −0.49 eV for S, in equilibrium with solid GeS₂ from the Materials Project and solid SnS₂ from the Materials Project.", "In that growth, with the Fermi level at the valence-band top, the formation energies, in the order in which the donors would pin it, are −0.50 eV for interstitial Sn (2+), −0.31 eV for interstitial Ge (2+), 0.68 eV for the S vacancy (2+), 1.72 eV for S on Sn (2+), 1.92 eV for S on Ge (2+), 1.06 eV for the S vacancy (+, spin 1/2), 1.59 eV for interstitial Ge (+, spin 1/2) and 1.84 eV for S on Sn (+, spin 1/2). Interstitial Sn (2+) has 4 S at 2.72 to 2.96 Å and 1 Sn at 3.22 Å.", "n-type limit: 0.92 eV, counted from the conduction-band bottom into the gap. With the Fermi level there, the Sn vacancy (2−) costs nothing. This is in the growth that favours n-type doping most, with chemical potentials, counted from the elements at 0 K, of −0.43 eV for Sn, 0.00 eV for Ge and −0.61 eV for S, in equilibrium with elemental Ge and solid SnS from the Materials Project.", "In that growth, with the Fermi level at the conduction-band bottom, the formation energies, in the order in which the acceptors would pin it, are −1.84 eV for the Sn vacancy (2−), −3.15 eV for the Ge vacancy (4−), −1.47 eV for the S vacancy (2−), −1.10 eV for interstitial S (2−), −1.06 eV for Ge on S (2−), −1.56 eV for the Ge vacancy (3−, spin 1/2), −1.49 eV for interstitial S (3−, spin 1/2), −0.81 eV for Sn on Ge (2−), −0.50 eV for Sn on S (2−), −0.07 eV for the S vacancy (−, spin 1/2), −0.01 eV for the Sn vacancy (−, spin 1/2), 0.04 eV for Sn on Ge (−, spin 1/2), 0.09 eV for Ge on S (−, spin 1/2), 0.54 eV for interstitial S (−, spin 1/2) and 0.55 eV for Sn on S (−, spin 1/2). Around the Sn vacancy (2−), its 5 nearest S (at first 2.63 to 2.93 Å away) move by up to 0.2 Å outwards and 0.1 Å inwards.", "Interstitial Ge (4+), interstitial Ge (3+), interstitial Sn (4+), interstitial Sn (3+), S on Ge (+), Ge on Sn (2+) and Ge on Sn (+) are left out, since each doesn't hold that charge here, and takes electrons from the valence band or from distant atoms. Whether a defect holds a charge was tested only in PBEsol or r²SCAN, so a state that is left out might be held with the Fermi level between r²SCAN's band edge and HSE06's. A hole or an electron in a wide orbital that is made of a band's own states is taken to move with that band's edge from r²SCAN to HSE06. The formation energies above include that change, which is 0.28 eV for interstitial Ge (+, spin 1/2).", "The remaining notes are on the crystal's structure and ground state.", "Learned potentials relaxed some other structures of this formula and put them higher, and DFT didn't calculate them, so one may still be lower."]}, "run_times": {"this_property": ["Our DFT code, r²SCAN single point (20 atoms, 20 k-points): 8 s on 4 vCPUs (AMD EPYC).", "Our DFT code, r²SCAN single point (20 atoms, 90 k-points): 15 s on 16 vCPUs (AMD EPYC).", "Our DFT code, r²SCAN single point with band energies, 2 runs (20 atoms, 20 k-points): 9 s (bands at 30 k-points) and 16 s (bands at 78 k-points) on 16 vCPUs (AMD EPYC).", "Our DFT code, r²SCAN single point with band energies (20 atoms, 20 k-points, bands at 10 k-points): 10 s on 4 vCPUs (AMD EPYC).", "Our DFT code, HSE06 single point with band energies (20 atoms, 24 k-points, bands at 2 k-points): 2.1 min on 32 vCPUs (AMD EPYC).", "Our DFT code, r²SCAN single point with band energies (20 atoms, 40 k-points, bands at 4 k-points): 20 s on 4 vCPUs (AMD EPYC).", "Our DFT code, r²SCAN DFPT Γ-point phonons, permittivity and Born charges with their ground state (20 atoms, 32 k-points, further k-points of its own for the field's response): 88 s on 16 vCPUs (AMD EPYC).", "Our DFT code, r²SCAN DFPT Γ-point phonons with their ground state (20 atoms, 120 k-points): 2.5 min on 16 vCPUs (AMD EPYC).", "pydefect, finite-size charge corrections, 67 runs: 2 to 4 s each on 4 vCPUs (AMD EPYC), summing to 3.3 min.", "Its runs, timed or not, include those on the perfect crystal, and any on an element, but not those behind its hull of competing phases."]}}